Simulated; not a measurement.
{"formula": "LaHf4Se8", "space_group": "R-3m", "property": "relaxed structure and formation energy", "method": {"name": "r²SCAN+rVV10", "program": "dft"}, "notes": ["A learned potential took the relaxation's first steps, and DFT finished it. No distortion of lower symmetry was looked for, except any that an order of spins or orbitals brings, so the crystal may be unstable against one.", "The values with spin–orbit coupling rest on a further run, with no atom moved. All the others leave it out.", "The hull is built from a list of measured and predicted phases of these elements, in the same method. Most of those were relaxed by a learned potential and then loosely by DFT, which in a few left the potential's cell as it was.", "In our tests the cohesive energies of 22 transition metals missed by 0.4 eV per atom on average, and a compound carries its elements' errors in proportion.", "The states at the Fermi level are averaged over about 0.1 eV.", "A label such as Hf1 counts that element's sites, in the structure's order.", "The formation energy is relative to double hcp La, hcp Hf and trigonal Se.", "Our list of phases has no other structure of this formula, so none was compared."], "values": {"formation_energy_eV_per_atom": -1.642, "energy_above_hull_meV_per_atom": 27, "cohesive_energy_eV_per_atom": 5.69, "band_gap_eV": 0.0, "states_at_fermi_level_per_eV_per_atom": 0.31, "unenhanced_sommerfeld_coefficient_mJ_per_K2_per_mol_of_atoms": 0.72, "density_g_per_cm3": 7.27, "volume_Å3_per_atom": 26.1, "magnetic_order": "none", "formation_energy_with_spin_orbit_eV_per_atom": -1.638, "band_gap_with_spin_orbit_eV": 0.0, "states_at_fermi_level_with_spin_orbit_per_eV_per_atom": 0.31, "dimensions_of_bonding": 3, "is_polar": false, "nearest_neighbours_Å": {"Hf–Se": 2.64, "La–Se": 2.92}, "neighbours": {"La": "6 Se at 2.92 Å [LaSe₆ octahedron, angles 83 to 97°]", "Hf1": "6 Se at 2.64 Å [HfSe₆ octahedron]", "Hf2": "6 Se (2 at 2.67 and 4 at 2.72 Å) [HfSe₆ octahedron]", "Se1": "3 Hf at 2.67 Å", "Se2": "3 Hf (1 at 2.64 and 2 at 2.72 Å) and 1 La at 2.92 Å"}, "shortest_distances_of_other_pairs_Å": {"Hf–Hf": 3.75}, "lowest_mixture_of_other_formulas": [{"formula": "HfSe2", "space_group": "P-3m1", "share_of_atoms": 0.462, "formation_energy_eV_per_atom": -1.545, "structure_is_from": "the Materials Project"}, {"formula": "La2HfSe5", "space_group": "Pnma", "share_of_atoms": 0.308, "formation_energy_eV_per_atom": -2.076, "structure_is_from": "the Materials Project"}, {"formula": "HfSe", "space_group": "P-6m2", "share_of_atoms": 0.231, "formation_energy_eV_per_atom": -1.375, "structure_is_by_analogy": true}], "energy_above_that_mixture_meV_per_atom": 27}, "structure": {"cell": {"a": 7.498, "c": 20.905}, "sites": [["La", "3a", 0, 0, 0], ["Hf", "3b", 0, 0, 0.5], ["Hf", "9d", 0.5, 0, 0.5], ["Se", "6c", 0, 0, 0.2416], ["Se", "18h", 0.1616, 0.8384, 0.5765]], "relaxed_in": "r²SCAN+rVV10", "before_relaxation": {"source": "a calculated one from the Alexandria database", "space_group": "R-3m", "cell": {"a": 7.526, "c": 21.272}, "sites": [["La", "3a", 0, 0, 0], ["Hf", "3b", 0, 0, 0.5], ["Hf", "9d", 0.5, 0, 0.5], ["Se", "6c", 0, 0, 0.2406], ["Se", "18h", 0.1621, 0.8379, 0.5761]]}}, "notes_on_the_results": {"notes": ["Through its 6 Se, La shares edges with 6 Hf, and corners with 6 Hf. Through its 6 Se, Hf1 shares edges with 6 Hf, and corners with 6 La. Through its 6 Se, Hf2 shares edges with 2 La and 6 Hf.", "The relaxed crystal is itself among the listed phases, one from Alexandria.", "No lower state came from starting with parallel or opposed spins. The first, coarse run had moments, which died in the relaxation."], "on_the_method": {"known_error": "On compounds with a large volume per atom in our tests, it missed measured formation enthalpies by 0.06 eV per atom and volumes by 1.7% on average. Its competing phases and elements may have used any of our builds. Put on one zero, their energies agreed within 0.13 meV per atom in nine of ten, but about one magnetic run in fifty ended in another state."}}, "run_times": {"relaxation_and_ground_state": ["The learned potential PET-MAD, first guess at the structure, which DFT may not use (13 atoms): 12 s on 4 vCPUs (Intel Xeon).", "r²SCAN+rVV10 single point, 2 runs (13 atoms): 15 s (3×3×3 k-mesh, spin-polarised) and 18 s (100 k-points, light settings) on 4 vCPUs (AMD EPYC).", "r²SCAN+rVV10 single point, 9 runs: from 8 s (13 atoms, 320 k-points) to 16 s (26 atoms, 50 k-points, spin-polarised, light settings) on 16 vCPUs (AMD EPYC), summing to 1.9 min.", "r²SCAN+rVV10 relaxation, 2 runs (13 atoms, 5×5×5 k-mesh, spin-polarised, 5 steps): 20 to 24 s each on 16 vCPUs (AMD EPYC).", "r²SCAN+rVV10 single point with band energies (13 atoms, 162 k-points, bands at 90 k-points): 21 s on 16 vCPUs (AMD EPYC).", "r²SCAN+rVV10 single point with density of states (13 atoms, 4×4×4 k-mesh, 8×8×8 k-mesh for the density of states): 12 s on 16 vCPUs (AMD EPYC).", "r²SCAN+rVV10+SOC single point with density of states (13 atoms, 4×4×4 k-mesh, 8×8×8 k-mesh for the density of states): 34 s on 16 vCPUs (AMD EPYC).", "Together these used 62 vCPU-minutes."]}}